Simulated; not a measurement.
{"property": "core-level binding energies and their shifts (XPS)", "surface": "bare monoclinic HfO₂(001)", "species": "SiCl4 (silicon tetrachloride), adsorbed whole. 2 of its Cl are each bonded to 2 Hf of the surface; its Si is bonded to 2 O of the surface.", "structure_from": "r²SCAN+rVV10 in our DFT code relaxed it, after a search with a learned potential. It's the lowest structure found in which the adsorbate stays whole, but the search also met a lower product of a reaction. In that functional it lies at -1.94 eV from the clean slab and the free adsorbate.", "series": ["Core levels after adsorption of the methylchlorosilanes on bare monoclinic HfO₂(001), changing the number of Cl", "Core levels after adsorption of the compounds SiX4 on bare monoclinic HfO₂(001), changing the ligands", "Core levels after adsorption of the compounds MCl4 on bare monoclinic HfO₂(001), changing the central atom M", "Core levels after adsorption of SiCl4 on bare HfO₂, changing its form and face", "Core levels after adsorption of SiCl4 on monoclinic HfO₂(001), changing how the surface is ended"], "slab": "The slab was cut from the bulk crystal, with 4 trilayers, of which the lowest is held. Its back is bare and relaxed. Here its cell has 64 O, 32 Hf, Si and 4 Cl in all, on 1.06 nm², which makes 0.95 of the added species per nm². The clean face is metastable, as a rearranged form of a slab of 96 atoms lies about 0.4 eV lower in r²SCAN+rVV10.", "definition": "A binding energy is the energy that takes one electron out of that atom's core shell, with the other electrons relaxed and the nuclei held, as in the main line of an X-ray photoelectron spectrum (XPS). It counts from the clean face's vacuum level, with the substrate's own lines held where they are on the clean face, as spectra are aligned in practice. A measured spectrum counts from the sample's Fermi level, and so lies several eV lower, so it's the distances between the lines here, the substrate's included, that compare with one. A shift is this line less the other, so that a positive one is a higher binding energy. Its initial-state part is the change in the depth of the shell's Kohn–Sham level without a hole, and its final-state part is the rest, which is negative where the hole is better screened. Satellites, multiplets and vibrations are left out.", "method": "Plane-wave PAW DFT in VASP 6.6.1, in r²SCAN, HSE06 and PBEsol, all on that one structure, with a cutoff of 450 eV, real-space projectors, Gaussian smearing of 0.05 eV, the Γ point, and the Coulomb kernel cut off across the vacuum. The PAW files are O, Hf_sv_GW, Si_GW and Cl_GW. Each energy is the difference of two self-consistent total energies, with and without the hole (ΔSCF). The hole is spherical and has no spin, and the rest of the core is frozen. The runs have no spin. The electron leaves the slab. Our own classical correction turns the thin slab, with a hole in every cell, into a thick solid with one hole. It treats the hole as a charge in a layered dielectric (after Komsa and Pasquarello, Phys. Rev. Lett. 110, 095505, 2013), whose permittivity is the slab's own answer to a field in r²SCAN. With a hole the bands' fillings are held, with few or no empty bands, so VASP's warnings of too few bands and of their order are expected. The energy is minimised until a step gains under 3 meV, or for at most 16 steps (twice, if those still gain over 30), in PBEsol from the ground state's orbitals, and then in each other functional from the last one's. That aims at the state which grows out of the ground state, though where the hole pulls an empty level down, electrons can drift into it. Charges are Bader's, from critic2, and count the hole's own. They're only a rough guide to a shift, since a hole makes its atom's basin swell, and the border between two atoms of one element moves easily. So a species' gain of Bader electrons overstates what the hole draws from the slab, most of all where its atom is bonded to the surface. A bond here is a distance within about 0.4 Å of the sum of two covalent radii.", "scale": "The calculation gives only differences, so each functional is made to match one measured line of each element, which no shift depends on: Si 2p3/2 at 107.1 eV in SiH4 gas (our estimate from the 107.3 eV that Ozaki et al., 2016 give for Si 2p, which we take for the doublet's centre); Cl 2p3/2 at 207.39 eV in HCl gas (as given by Beach, 1985); Hf 4f7/2 at 14.2 eV from the Fermi level in hafnium (as given by the X-Ray Data Booklet), with HSE06 made to match r²SCAN on HfCl4 gas instead; O 1s at 539.9 eV in H2O gas (as given by Ozaki et al., 2016). ", "known_errors": "Our lab check was on OH, water and small molecules on oxides, half of them on TiO₂. r²SCAN missed 14 measured shifts between two lines of one element in one sample by 0.30 eV on average, or 11% of their mean size (HSE06 by 0.31 eV and PBEsol by 0.29 eV), and by 1.1 at most, and had the right sign in 14 of the 14 of 0.2 eV or more. It missed 4 distances between lines of unlike elements by 0.34 eV on average, or 0.16% (HSE06 by 0.26 eV and PBEsol by 0.53 eV), and by 0.5 at most. That met our own marks. It had no case like this one, with such a species on this sort of substrate, so these values' errors may be larger. A transition metal's own line in a compound is less sure: r²SCAN missed 6 measured shifts of Ti, Cr, Fe and Co between gases by 0.45 eV on average, or 18% (HSE06 by 0.30 eV). The scale of Hf is set in a metallic crystal, and carries over to other materials less well. On such scales r²SCAN's binding energies of gases were off from measurements by -0.1 to +0.1 eV for Sn, -1.2 to -0.3 eV for Ti, -1.1 to -0.3 eV for Cr, +0.3 to +0.4 eV for Fe and +0.2 to +0.9 eV for Co (at most 0.3%), and no other element was tested. A distance between such a line and another element's has that error too, and shifts between like compounds should be surer. On the molecules by which we chose the PAW files, r²SCAN's shifts differed on average from those of all-electron PySCF, whose whole core relaxes, by 0.18 eV for Si (7%; 6 molecules; 0.11 eV in the final-state part alone), 0.09 eV for Cl (3%; 7 molecules; 0.03 eV in the final-state part alone), 0.04 eV for Hf (2%; 3 molecules; 0.25 eV in the final-state part alone) and 0.03 eV for O (2%; 8 molecules; 0.05 eV in the final-state part alone). In tests on a few insulators and semiconductors, a line moved by 0.03 eV on average and 0.16 at most with the holes twice as far apart, at the same coverage (21 holes, in PBEsol); by 0.03 eV on average and 0.10 at most with a thicker slab (9 holes, in PBEsol); by 0.01 eV on average and 0.08 at most with a finer k-mesh (15 holes, in PBEsol); by 0.03 eV on average and 0.13 at most with a cutoff of 600 eV and exact projectors (9 holes, in r²SCAN). Between our thin slabs of one compound, the distance of the substrate's own lines from each other varies by up to about 0.4 eV (0.7 in SrTiO₃). No shift of a surface species from a free molecule was checked against measurements, and such a one also has the error of the face's vacuum level. The lines are for this coverage, and include the field of the species in the other cells. In three PBEsol tests outside metals, a quarter of the coverage moved a line by 0.14 to 0.37 eV, or 14 to 27% of the species' change to the vacuum level. A line also depends on its structure: bonds 0.02 Å shorter moved one molecule's Hf 4f by 0.22 eV.", "substrate": {"about": "Its own lines are of a hole on one atom near the clean slab's middle, which is only 5 Å under its outermost atoms, moved by their initial-state shifts to the mean of that element's atoms there.", "binding_energy_eV": {"Hf 4f7/2": {"r²SCAN": 22.11, "HSE06": 22.1, "PBEsol": 21.76}, "O 1s": {"r²SCAN": 536.05, "HSE06": 536.04, "PBEsol": 536.18}}, "standard_deviation_of_those_atoms'_levels_in_r²SCAN_eV": {"Hf": 0.02, "O": 0.19}, "electronic_permittivity_in_the_slab's_middle_in_r²SCAN": 4.2, "change_of_the_vacuum_level_from_the_clean_face's_in_r²SCAN_eV": 1.23}, "lines": [{"line": "Si 2p3/2", "atom": "Si1", "which_is": "Si in SiCl4, bonded to 4 Cl, and to 2 O of the surface", "atoms_like_it_with_itself": 1, "bond_lengths_ang": {"Cl": [2.15, 2.17, 2.2, 2.34], "surface O": [1.79, 1.81]}, "height_over_the_clean_face's_outermost_heavy_atom_ang": 1.2, "binding_energy_eV": {"r²SCAN": 108.01, "HSE06": 108.12, "PBEsol": 107.8}, "shifts": [{"from": "free SiCl4's Si bonded to 4 Cl", "eV": {"r²SCAN": -2.19, "HSE06": -2.16, "PBEsol": -2.19}, "initial-state_part_in_r²SCAN_eV": -0.76, "final-state_part_in_r²SCAN_eV": -1.43}], "in_r²SCAN": {"bader_charge_without_and_with_the_hole_e": [2.98, 2.44], "species'_gain_of_bader_electrons_with_the_hole": 0.45, "correction_for_the_hole's_images_already_included_eV": 3.27}}, {"line": "Cl 2p3/2", "atom": "Cl2", "which_is": "Cl in SiCl4, bonded to Si, and to 2 Hf of the surface", "atoms_like_it_with_itself": 2, "bond_lengths_ang": {"Si": [2.2], "surface Hf": [2.61, 3.13]}, "height_over_the_clean_face's_outermost_heavy_atom_ang": 1.3, "binding_energy_eV": {"r²SCAN": 204.66, "HSE06": 204.67, "PBEsol": 204.68}, "shifts": [{"from": "free SiCl4's Cl bonded to Si", "eV": {"r²SCAN": -2.06, "HSE06": -2.05, "PBEsol": -2.01}, "initial-state_part_in_r²SCAN_eV": -0.45, "final-state_part_in_r²SCAN_eV": -1.61}], "in_r²SCAN": {"bader_charge_without_and_with_the_hole_e": [-0.71, -0.02], "species'_gain_of_bader_electrons_with_the_hole": 0.22, "range_of_the_like_atoms'_initial-state_shifts_from_this_one_eV": [0.0, 0.26], "correction_for_the_hole's_images_already_included_eV": 3.24}}, {"line": "Cl 2p3/2", "atom": "Cl3", "which_is": "Cl in SiCl4, bonded to Si", "atoms_like_it_with_itself": 2, "bond_lengths_ang": {"Si": [2.15]}, "height_over_the_clean_face's_outermost_heavy_atom_ang": 2.8, "binding_energy_eV": {"r²SCAN": 203.2, "HSE06": 203.2, "PBEsol": 203.26}, "shifts": [{"from": "free SiCl4's Cl bonded to Si", "eV": {"r²SCAN": -3.52, "HSE06": -3.52, "PBEsol": -3.43}, "initial-state_part_in_r²SCAN_eV": -2.23, "final-state_part_in_r²SCAN_eV": -1.29}], "in_r²SCAN": {"bader_charge_without_and_with_the_hole_e": [-0.74, 0.02], "species'_gain_of_bader_electrons_with_the_hole": 0.18, "correction_for_the_hole's_images_already_included_eV": 3.47}}, {"line": "Hf 4f7/2", "atom": "Hf4", "which_is": "surface Hf bonded to 6 O, and to Cl of the species", "atoms_like_it_with_itself": 2, "bond_lengths_ang": {"O": [1.96, 1.99, 2.12, 2.17, 2.19, 2.5], "species Cl": [3.13]}, "height_over_the_clean_face's_outermost_heavy_atom_ang": -1.1, "binding_energy_eV": {"r²SCAN": 22.29, "HSE06": 22.31, "PBEsol": 21.92}, "shifts": [{"from": "the substrate's own line", "eV": {"r²SCAN": 0.17, "HSE06": 0.2, "PBEsol": 0.16}, "initial-state_part_in_r²SCAN_eV": 0.07, "final-state_part_in_r²SCAN_eV": 0.1}], "in_r²SCAN": {"bader_charge_without_and_with_the_hole_e": [2.61, 2.74], "range_of_the_like_atoms'_initial-state_shifts_from_this_one_eV": [0.0, 0.09], "correction_for_the_hole's_images_already_included_eV": 2.97}}, {"line": "O 1s", "atom": "O5", "which_is": "surface O bonded to 2 Hf, and to Si of the species", "atoms_like_it_with_itself": 2, "bond_lengths_ang": {"Hf": [2.12, 2.41], "species Si": [1.79]}, "height_over_the_clean_face's_outermost_heavy_atom_ang": -0.2, "binding_energy_eV": {"r²SCAN": 535.78, "HSE06": 535.75, "PBEsol": 535.89}, "shifts": [{"from": "the substrate's own line", "eV": {"r²SCAN": -0.27, "HSE06": -0.29, "PBEsol": -0.3}, "initial-state_part_in_r²SCAN_eV": -0.41, "final-state_part_in_r²SCAN_eV": 0.14}], "in_r²SCAN": {"bader_charge_without_and_with_the_hole_e": [-1.45, -0.88], "range_of_the_like_atoms'_initial-state_shifts_from_this_one_eV": [0.0, 0.15], "correction_for_the_hole's_images_already_included_eV": 3.1}}, {"line": "Hf 4f7/2", "atom": "Hf6", "which_is": "surface Hf bonded to 5 O, and to Cl of the species", "atoms_like_it_with_itself": 2, "bond_lengths_ang": {"O": [1.98, 2.02, 2.02, 2.15, 2.42], "species Cl": [2.54]}, "height_over_the_clean_face's_outermost_heavy_atom_ang": -0.9, "binding_energy_eV": {"r²SCAN": 22.24, "HSE06": 22.26, "PBEsol": 21.88}, "shifts": [{"from": "the substrate's own line", "eV": {"r²SCAN": 0.13, "HSE06": 0.16, "PBEsol": 0.12}, "initial-state_part_in_r²SCAN_eV": 0.06, "final-state_part_in_r²SCAN_eV": 0.07}], "in_r²SCAN": {"bader_charge_without_and_with_the_hole_e": [2.59, 2.7], "range_of_the_like_atoms'_initial-state_shifts_from_this_one_eV": [0.0, 0.08], "correction_for_the_hole's_images_already_included_eV": 2.99}}], "agreement_of_the_functionals": {"shifts_whose_sign_they_agree_on": 6, "shifts_whose_sign_they_disagree_on": 0, "their_mean_span": "0.05 eV, or 3% of the shifts' mean size"}, "clean_face's_top_atoms'_binding_energies_in_r²SCAN_eV": ["O bonded to 2 Hf, 0.3 Å deep: 535.15", "Hf bonded to 5 O, 0.9 Å deep: 22.14", "Hf bonded to 6 O, 1.1 Å deep: 21.97", "O bonded to 3 Hf, 1.7 Å deep: 536.33", "O bonded to 4 Hf, 2.0 Å deep: 536.36", "O bonded to 4 Hf, 2.6 Å deep: 536.13"], "structure": {"about": "In Å, with z along the outward normal. The atoms with lines are numbered, and the rest of the species and the slab's nearest atoms follow.", "cell_ang": [[10.179, 0.0, 0.0], [0.0, 10.368, 0.0], [0.0, 0.0, 23.0]], "atoms": ["Si1 0.00 0.00 0.00", "Cl2 -1.65 1.45 0.09", "Cl3 1.02 0.97 1.63", "Hf4 -0.02 2.66 -2.28", "O5 -0.74 -0.86 -1.38", "Hf6 2.58 -0.02 -2.04", "Cl 1.80 -1.50 -0.13", "Cl -1.02 -1.39 1.32", "O 0.93 1.03 -1.16", "O -1.11 4.08 -1.49", "O 3.58 1.53 -2.76", "O -1.47 1.45 -2.90", "O 1.81 -1.44 -3.24", "O 4.27 -1.04 -1.61", "O 1.59 3.74 -3.16", "Hf 0.26 -2.53 -2.22", "O -0.72 3.49 -4.16", "Hf -2.76 0.31 -1.98", "O 1.29 1.12 -3.74", "O -4.12 1.48 -1.22", "O -0.58 -1.68 -4.10", "O 1.14 -4.04 -1.21", "O -3.30 -1.37 -3.08", "O -1.35 -3.62 -2.73", "Hf -2.32 2.27 -4.67", "O 4.52 -1.77 -4.24", "Hf 2.75 2.28 -4.61", "Hf 0.50 4.86 -4.99"]}, "run_times": ["the ground state of a slab in VASP, in PBEsol and then r²SCAN and then HSE06, with its answer to a field (101 atoms): 1,779 s on 16 vCPUs (AMD EPYC).", "a core hole of a slab in VASP, in PBEsol and then r²SCAN and then HSE06, 6 runs (101 atoms): 1,133 to 1,991 s each on 16 vCPUs (AMD EPYC, Intel Xeon)."]}